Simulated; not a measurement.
{"material": "amorphous SiO₂/largely crystalline HfO₂ with an oxide layer of 75% Gd and 25% Ca", "family": "dipole layers between amorphous silica and largely crystalline hafnia", "design": {"dopant": "Gd", "codopant": "Ca", "share": 25}, "added_cations_1e14_per_cm2": {"Ca": 1.81, "Gd": 5.44}, "method": "Learned potentials made this structure. NEP89 quenched the two films, and PET-MAD relaxed them, and then, with every mass set to 25 u, melted the middle of the stack at 5000 K, held it at 3200 K for 4.5 ps, cooled it to 1400 K in 9 ps and then to 100 K, and relaxed it. r²SCAN in VASP at 420 eV (PAW, Γ point, dipole correction) then relaxed it for up to 12 steps, towards 0.12 eV/Å. Atoms tagged 0 stayed where the potentials put them, and those tagged 2 moved as one body. A threshold shift is the vacuum step of a blank, which is the same stack with a layer of HfO₂, less this stack's. The learned potential is poor for open 4f shells, so it melted Y in place of Gd, and only the DFT relaxation tells the two apart. There Gd is trivalent, with its 4f electrons held in the core, so their levels are left out of the gap. Our DFT code has no PAW file of Eu, Gd or Yb with 4f in the core, so VASP calculated these cells. The undoped ones are our DFT code's.", "check_against_measurements": "This method missed its check: for six elements, differences between mean shifts were 0.32 V off, where 0.25 was allowed and predicting no change gives 0.44. That supports a large change's direction, and not its size. The other quantities are unchecked. No measured shift was compared for Ca. Measured with Gd alone, in other stacks: about −0.35 V from a cap of unknown dose, though +0.11 V without the gate's silicon overlayer (Caraveo-Frescas et al., Applied Physics Letters, 2012).", "limits": "There is no silicon channel, gate metal or fixed charge, and the layer was put at the interface by hand. The potentials have no explicit long-range electrostatics. PET-MAD's energies favour large dipoles more than r²SCAN's do, so it probably exaggerates differences between layers. The slab's free faces can set its gap. The melt's height is fixed by an assumed volume for each oxide, which the added thickness mostly repeats.", "note": "This is one small glass. Its step scatters from glass to glass by 0.6 to 1.2 V, depending on the layer, so only the mean of many is a prediction. A state's shares are of its weight inside VASP's PAW spheres, and another division would give other shares.", "zero_of_the_shifts": "The blank only adds HfO₂ to HfO₂, which should shift nothing, yet its vacuum step lies 0.26 ± 0.05 V from that of the stack with no layer, for an unknown cause. So the zero of these shifts is unsure by about that much, and those from the blank were mostly more negative than the measured ones.", "threshold_shift_of_all_cells_V": {"mean": -0.67, "standard_error": 0.079, "cells": 127, "mean_from_the_stack_with_no_layer": -0.409}, "r2SCAN": {"vacuum_step_hafnia_less_silica_eV": -0.866, "slab_gap_eV": 3.513, "highest_filled_state_shares": {"O": 0.92, "Si": 0.0, "Hf": 0.06, "Gd": 0.02, "Ca": 0.0}, "lowest_empty_state_shares": {"O": 0.14, "Si": 0.0, "Hf": 0.86, "Gd": 0.0, "Ca": 0.0}, "threshold_shift_V": -0.05, "largest_force_left_eV_per_angstrom": 0.105, "dopants": {"Ca": {"effective_coordination_number": 4.52, "oxygen_bond_angstrom": 2.388, "share_of_its_oxygens_on_Si": 0.56, "share_of_its_oxygens_on_Hf": 0.44}, "Gd": {"effective_coordination_number": 5.1, "oxygen_bond_angstrom": 2.291, "share_of_its_oxygens_on_Si": 0.35, "share_of_its_oxygens_on_Hf": 0.57}}, "Si_O_Si_bridges": 43, "oxygens_on_one_Si": 10, "O_O_bonds": 0}, "structure_from_the_learned_potentials": {"cell_angstrom": [10.5, 10.5, 30.0], "elements": "O O O O O O O O O O Si O O Si O Si O Si Si Si O O Si O Si Si O O O O O O O O O Si Si Si Si O O O O Si Si Si Si O O O O O O Si O Si Si Si O Si Si O O O Si O O O O O O O O O Hf O O Hf O O O O Hf Hf O Hf Hf O O O O O O O Hf Hf Hf O O O Hf O O O O Hf O O O O O Hf Hf O O O O Hf O O O Hf Hf O O Hf Hf O O O Hf O Hf O O Hf Hf O Hf O Hf O O O O Gd O Ca Gd O O O O O O Ca Gd Gd O Gd O Gd O", "tags": "1111110101100110011011001100011111101000000011001010110101000101010000002122121222221111211211111221122111122212122222112121221122222111112122111111111111111111111", "positions_angstrom": [[2.166, 4.608, 11.544], [2.774, 6.915, 12.674], [9.698, 10.139, 11.316], [1.399, 0.409, 10.13], [10.02, 4.893, 11.311], [1.103, 2.303, 16.309], [4.453, 9.65, 7.146], [1.114, 10.238, 13.284], [8.537, 1.467, 6.697], [8.431, 6.965, 11.274], [3.351, 5.567, 12.098], [7.376, 3.233, 5.384], [0.946, 4.693, 7.386], [4.859, 3.244, 13.682], [6.008, 0.037, 10.922], [6.876, 3.673, 9.308], [5.668, 2.308, 6.909], [4.134, 1.271, 12.521], [1.742, 1.918, 10.561], [7.638, 4.477, 6.425], [7.556, 4.679, 10.366], [6.963, 2.119, 9.774], [7.037, 1.801, 6.17], [3.736, 7.984, 9.205], [10.123, 3.007, 16.65], [10.421, 10.285, 9.896], [4.227, 7.091, 6.798], [0.634, 2.072, 6.978], [2.06, 8.692, 7.279], [9.579, 8.415, 13.227], [4.277, 4.71, 13.213], [4.268, 5.758, 10.768], [9.266, 0.583, 13.817], [0.589, 4.212, 13.672], [10.142, 4.586, 17.01], [10.15, 5.696, 7.41], [8.198, 7.639, 12.788], [1.544, 3.213, 7.715], [5.978, 0.838, 9.557], [6.539, 0.26, 5.793], [0.088, 8.867, 9.112], [5.784, 6.479, 8.775], [7.687, 3.846, 7.923], [4.573, 2.698, 8.035], [5.741, 9.328, 11.94], [4.802, 7.032, 9.965], [0.469, 8.68, 7.53], [9.09, 5.178, 6.285], [5.346, 8.009, 11.134], [5.279, 3.87, 8.95], [3.174, 1.675, 11.299], [10.352, 9.984, 6.754], [0.737, 2.511, 11.744], [10.035, 9.965, 12.932], [9.738, 0.863, 8.884], [0.718, 4.164, 12.089], [5.798, 6.813, 7.168], [8.888, 5.631, 10.427], [4.536, 1.378, 8.991], [9.944, 0.983, 7.284], [3.575, 8.362, 7.616], [7.043, 8.852, 12.758], [6.461, 5.6, 6.339], [5.454, 2.252, 12.472], [6.073, 9.755, 7.009], [5.948, 3.461, 14.803], [9.519, 5.755, 8.903], [6.605, 8.215, 6.857], [3.15, 3.108, 7.375], [6.627, 10.364, 8.425], [1.504, 2.949, 9.303], [10.481, 7.232, 7.013], [4.619, 1.274, 22.798], [8.417, 7.544, 19.319], [1.117, 7.995, 24.188], [1.114, 9.249, 22.605], [7.92, 10.376, 18.916], [6.366, 5.411, 23.087], [4.689, 10.191, 18.652], [1.119, 6.524, 22.8], [6.365, 4.036, 24.558], [8.113, 9.251, 22.605], [9.866, 5.412, 23.088], [4.618, 2.744, 24.189], [1.23, 7.711, 15.312], [1.039, 3.482, 20.471], [10.032, 0.754, 18.881], [9.851, 5.086, 20.85], [8.116, 6.526, 22.798], [9.602, 2.419, 20.434], [2.808, 2.74, 20.903], [1.12, 3.998, 22.608], [3.092, 7.889, 20.488], [9.858, 7.173, 17.045], [2.758, 6.302, 19.252], [1.351, 9.042, 20.506], [1.247, 8.551, 17.102], [2.868, 1.596, 24.615], [2.866, 4.037, 24.566], [1.458, 10.077, 18.819], [8.137, 3.81, 20.538], [9.862, 1.597, 24.615], [2.868, 6.847, 24.616], [6.447, 5.2, 20.97], [9.2, 2.073, 17.616], [6.484, 6.292, 19.137], [9.326, 2.829, 15.223], [6.366, 9.287, 24.563], [8.117, 1.279, 22.789], [4.617, 6.526, 22.796], [2.861, 10.371, 21.022], [9.864, 0.161, 23.089], [4.453, 3.729, 20.439], [6.365, 6.845, 24.615], [9.866, 6.847, 24.614], [4.622, 9.25, 22.603], [4.614, 3.999, 22.607], [2.866, 0.161, 23.088], [1.268, 4.916, 19.001], [10.081, 9.907, 17.254], [1.116, 1.274, 22.805], [4.547, 9.322, 20.504], [4.618, 7.995, 24.188], [9.894, 9.97, 20.712], [2.867, 9.288, 24.557], [8.116, 2.745, 24.184], [6.046, 1.287, 18.875], [6.427, 2.692, 20.297], [8.116, 4.003, 22.602], [6.371, 1.594, 24.612], [8.116, 7.996, 24.189], [9.865, 4.039, 24.559], [6.369, 0.159, 23.087], [2.966, 5.236, 21.004], [2.705, 9.888, 16.311], [9.927, 5.934, 18.636], [7.893, 9.119, 20.48], [8.048, 4.968, 18.838], [1.116, 2.747, 24.192], [3.028, 7.542, 17.677], [2.867, 5.409, 23.092], [9.861, 9.288, 24.56], [6.078, 7.968, 20.22], [4.618, 5.352, 18.995], [6.294, 10.438, 20.957], [4.8, 8.794, 16.682], [6.372, 7.159, 17.28], [10.194, 6.008, 15.034], [2.688, 8.568, 14.024], [4.302, 2.371, 18.828], [4.556, 7.793, 14.859], [1.078, 2.073, 18.975], [4.473, 10.142, 12.774], [3.564, 2.092, 13.878], [6.48, 1.989, 17.201], [5.952, 6.019, 14.981], [0.594, 1.919, 14.162], [8.227, 8.731, 17.185], [7.922, 6.571, 13.956], [7.511, 1.51, 15.472], [0.83, 7.476, 19.24], [2.679, 1.208, 17.807], [6.81, 9.923, 16.084]]}, "structure_after_r2SCAN": {"cell_angstrom": [10.5, 10.5, 30.0], "elements": "O O O O O O O O O O Si O O Si O Si O Si Si Si O O Si O Si Si O O O O O O O O O Si Si Si Si O O O O Si Si Si Si O O O O O O Si O Si Si Si O Si Si O O O Si O O O O O O O O O Hf O O Hf O O O O Hf Hf O Hf Hf O O O O O O O Hf Hf Hf O O O Hf O O O O Hf O O O O O Hf Hf O O O O Hf O O O Hf Hf O O Hf Hf O O O Hf O Hf O O Hf Hf O Hf O Hf O O O O Gd O Ca Gd O O O O O O Ca Gd Gd O Gd O Gd O", "tags": "1111110101100110011011001100011111101000000011001010110101000101010000002122121222221111211211111221122111122212122222112121221122222111112122111111111111111111111", "positions_angstrom": [[2.149, 4.518, 11.522], [2.665, 6.866, 12.579], [9.603, 10.117, 11.272], [1.366, 0.396, 10.157], [10.016, 4.913, 11.304], [1.027, 2.356, 16.282], [4.453, 9.65, 7.146], [1.03, 10.247, 13.19], [8.537, 1.467, 6.697], [8.398, 6.97, 11.238], [3.3, 5.53, 12.045], [7.376, 3.233, 5.384], [0.946, 4.693, 7.386], [4.799, 3.247, 13.645], [5.982, 0.02, 10.911], [6.876, 3.673, 9.308], [5.668, 2.308, 6.909], [4.106, 1.269, 12.49], [1.708, 1.915, 10.56], [7.638, 4.477, 6.425], [7.556, 4.674, 10.365], [6.963, 2.118, 9.776], [7.037, 1.801, 6.17], [3.736, 7.984, 9.205], [10.033, 3.035, 16.605], [10.394, 10.275, 9.895], [4.227, 7.091, 6.798], [0.634, 2.072, 6.978], [2.06, 8.692, 7.279], [9.54, 8.395, 13.187], [4.234, 4.706, 13.167], [4.231, 5.733, 10.728], [9.167, 0.556, 13.764], [0.552, 4.19, 13.656], [10.021, 4.627, 16.896], [10.15, 5.696, 7.41], [8.157, 7.626, 12.752], [1.544, 3.213, 7.715], [5.978, 0.838, 9.557], [6.539, 0.26, 5.793], [0.088, 8.867, 9.112], [5.784, 6.479, 8.775], [7.687, 3.846, 7.923], [4.573, 2.698, 8.035], [5.709, 9.317, 11.935], [4.789, 7.017, 9.962], [0.469, 8.68, 7.53], [9.09, 5.178, 6.285], [5.317, 7.985, 11.145], [5.279, 3.87, 8.95], [3.148, 1.674, 11.274], [10.352, 9.984, 6.754], [0.67, 2.494, 11.714], [9.95, 9.955, 12.881], [9.738, 0.863, 8.884], [0.684, 4.14, 12.075], [5.798, 6.813, 7.168], [8.88, 5.635, 10.418], [4.536, 1.378, 8.991], [9.944, 0.983, 7.284], [3.575, 8.362, 7.616], [7.02, 8.848, 12.739], [6.461, 5.6, 6.339], [5.428, 2.252, 12.449], [6.073, 9.755, 7.009], [5.875, 3.462, 14.778], [9.519, 5.755, 8.903], [6.605, 8.215, 6.857], [3.15, 3.108, 7.375], [6.627, 10.364, 8.425], [1.504, 2.949, 9.303], [10.481, 7.232, 7.013], [4.543, 1.231, 22.645], [8.339, 7.528, 19.194], [1.04, 7.952, 24.034], [1.038, 9.206, 22.451], [7.854, 10.355, 18.788], [6.289, 5.368, 22.934], [4.614, 10.209, 18.545], [1.043, 6.481, 22.647], [6.289, 3.993, 24.404], [8.036, 9.208, 22.452], [9.79, 5.37, 22.934], [4.542, 2.701, 24.036], [1.15, 7.701, 15.202], [0.999, 3.473, 20.353], [9.977, 0.74, 18.792], [9.779, 5.076, 20.712], [8.04, 6.484, 22.644], [9.548, 2.414, 20.358], [2.773, 2.745, 20.755], [1.043, 3.955, 22.454], [3.045, 7.881, 20.295], [9.835, 7.207, 16.967], [2.675, 6.272, 19.112], [1.292, 9.002, 20.378], [1.152, 8.541, 16.988], [2.792, 1.553, 24.462], [2.79, 3.994, 24.413], [1.385, 10.01, 18.689], [8.084, 3.784, 20.401], [9.785, 1.555, 24.462], [2.792, 6.805, 24.462], [6.366, 5.184, 20.824], [9.175, 2.144, 17.647], [6.418, 6.28, 19.014], [9.242, 2.784, 15.187], [6.29, 9.245, 24.41], [8.04, 1.236, 22.636], [4.54, 6.483, 22.643], [2.788, 10.335, 20.883], [9.788, 0.118, 22.935], [4.407, 3.733, 20.299], [6.289, 6.802, 24.461], [9.79, 6.804, 24.46], [4.546, 9.208, 22.449], [4.537, 3.956, 22.453], [2.79, 0.119, 22.934], [1.188, 4.881, 18.855], [10.017, 9.951, 17.115], [1.039, 1.231, 22.651], [4.477, 9.31, 20.373], [4.542, 7.952, 24.034], [9.824, 9.94, 20.582], [2.79, 9.246, 24.403], [8.04, 2.702, 24.03], [5.998, 1.281, 18.786], [6.384, 2.679, 20.19], [8.04, 3.96, 22.448], [6.295, 1.552, 24.459], [8.039, 7.953, 24.035], [9.788, 3.996, 24.406], [6.292, 0.116, 22.934], [2.862, 5.217, 20.859], [2.607, 9.869, 16.173], [9.852, 5.932, 18.544], [7.817, 9.102, 20.344], [7.982, 4.971, 18.725], [1.04, 2.704, 24.038], [2.892, 7.502, 17.528], [2.791, 5.366, 22.939], [9.785, 9.246, 24.407], [6.007, 7.975, 20.049], [4.545, 5.356, 18.869], [6.226, 10.417, 20.817], [4.708, 8.8, 16.562], [6.283, 7.128, 17.153], [10.132, 6.013, 14.954], [2.594, 8.568, 13.906], [4.289, 2.388, 18.707], [4.492, 7.773, 14.715], [1.04, 1.998, 18.946], [4.448, 10.15, 12.75], [3.526, 2.087, 13.844], [6.512, 2.001, 17.149], [5.884, 6.016, 14.948], [0.538, 1.883, 14.152], [8.147, 8.753, 17.043], [7.878, 6.554, 13.915], [7.358, 1.537, 15.306], [0.75, 7.423, 19.182], [2.643, 1.197, 17.725], [6.67, 9.934, 15.947]]}, "run_times": ["melt and quench of 2 cells with the learned potential PET-MAD, 64 runs (163 atoms): 2,271 to 5,568 s each on 4 vCPUs (AMD EPYC, Intel Xeon).", "r²SCAN relaxation in VASP, 127 runs (163 atoms): 936 to 10,244 s each on 16 vCPUs (AMD EPYC, Intel Xeon).", "HSE06 single point in VASP, 4 runs (163 atoms): 1,462 to 2,427 s each on 16 vCPUs (AMD EPYC, Intel Xeon)."]}